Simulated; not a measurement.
{"formula": "In2S3", "space_group": "R-3c", "property": "point defect", "of": {"defect": "Mg on In's site"}, "method": {"name": "r²SCAN supercell at one k-point, searched from several starting structures in PBEsol, corrected for its size, and set against HSE06's band edges", "program": "VASP 6.6.1, with our DFT code for the band edges and the permittivity, and pydefect 0.10.1 for the correction", "known_error": "Twenty-four acceptors' levels were 0.26 eV from measured ones on average, and mostly too deep, and localised holes were up to 0.8 eV too deep; formation energies were 0.5 eV off for Schottky and Frenkel pairs, nearly all in halides, and a like calculation of neutral oxygen vacancies was 0.8 eV off."}, "notes": ["Charges from +3 to −1 were calculated, in a supercell of 50 atoms whose images lie 9.6 Å apart. There, at one mean-value k-point, away from Γ, VASP relaxed 18 defect structures with PBEsol, and then, with r²SCAN, the best at each charge that the defect held. A relaxation stops, often at its first step in the second functional, once it is predicted to gain under 4 meV more in the first or 8 meV in the second, and that gain is counted. One that runs out of steps may have up to 50 meV left. The size correction (after Kumagai and Oba) uses a static permittivity of 17 to 22 by axis.", "The remaining notes are on the crystal's structure and ground state.", "The measured crystal that matches it was made under high pressure, and may be only metastable at normal pressure.", "A real form can lie above another if it is made at high pressure or temperature. DFT can also misrank two forms, as r²SCAN puts rutile above anatase, and hcp Co above bcc."], "caution": "Some of these results are doubtful; see the notes after them.", "values": {"host_band_gap_eV": 1.39, "stable_charges": null, "transition_levels": [{"charges": "0/-1", "above_valence_band_eV": null, "below_conduction_band_eV": null}], "formation_energy_with_fermi_level_at_valence_band_top_eV": {"0": null, "-1": 1.85}, "formation_energy_with_fermi_level_in_mid_gap_eV": null, "growth_for_these_energies": {"favours_the_defect": "most", "chemical_potentials_from_elements_at_0_K_eV": {"Mg": -3.6, "In": -1.86}, "in_equilibrium_with": ["elemental S", "solid Mg₉In₂₆S₄₈ from the Materials Project"]}, "unpaired_electrons": {"0": 1, "-1": 0}}, "structure": {"cell": {"a": 6.6, "c": 17.729}, "sites": [["In", "12c", 0, 0, 0.1456], ["S", "18e", 0.2996, 0, 0.25]], "relaxed_in": "r²SCAN", "starting_structure": "a measured one from the Crystallography Open Database"}, "ground_state": {"method": "r²SCAN", "program": "our DFT code", "energy_above_hull_meV_per_atom": 21, "magnetic_order": "none"}, "notes_on_the_results": {"notes": ["Aligned by the mean electrostatic potential, HSE06's valence-band top lies 0.36 eV below r²SCAN's, and its conduction-band bottom 0.02 eV above r²SCAN's, whose gap is 1.01 eV with the supercell's settings. Unless it is said below, a deep level stays put while those edges move, so its depth changes by that edge's shift.", "At a charge of −1, it has 6 S at 2.55 to 2.67 Å, where In had 6 S at 2.57 to 2.71 Å. At a charge of +1, it has 6 S at 2.52 to 2.92 Å, where In had 6 S at 2.57 to 2.71 Å, and one S atom has moved 1.2 Å off its site. At a charge of +3, it has 5 S at 2.39 to 2.66 Å, where In had 6 S at 2.57 to 2.71 Å (of which 1 S is now 2.98 Å away), and lies 0.4 Å off the site, and one S atom has moved 2.0 Å off its site.", "The following capture's numbers are only for information, and aren't settled, since the energy of one of its two charges isn't. At a charge of 0 the defect can capture an electron from the conduction-band bottom, which frees 1.12 eV. The atoms then move, by 4.3 amu^½ Å in mass-weighted distance, and give 0.82 eV to phonons, so the emission peaks at 0.30 eV. Of that relaxation, 0.14 eV is the correction for the cell's size, mostly for the ions' polarisation beyond it. The motion and its forces are only those within the cell. By the forces that set off that motion, the phonons' mean energy is 21 meV, and so the Huang–Rhys factor is 39. That makes the band 0.31 eV wide at half its height in the cold, and 0.50 eV at 300 K. The two states' parabolas cross 0.03 eV up, which is the classical barrier to capture without light. Any error in HSE06's gap passes into these energies. This capture is at the level (0/−1), 0.27 eV above the valence-band top and 1.12 eV below the conduction-band bottom. That isn't among the levels above, since the state at a charge of 0 misses being stable by 0.44 eV where it comes nearest. In that state the hole traps itself. It is shared by two S, which close from 3.73 to 3.24 Å and hold 50% and 26% of its orbital.", "The charge 0 misses being stable by 0.43 eV. But its hole is taken to move with the valence-band top from r²SCAN to HSE06, which adds 0.36 eV, while those at +1 aren't, in much the same structure. So it may be stable, and its energy and levels aren't settled. Whether a charge more positive than 0 is stable isn't known, since that turns on an energy that this method can't give.", "These numbers aren't settled, and are only for information. The charges that came out stable are +3, +1 and −1. With the Fermi level at the valence-band top, the formation energy came out at −0.52 eV at a charge of +3, 0.45 eV at +1 and 1.59 eV at 0. A localised carrier's energy is from an orbital of the distorted cell without it, and moves with its band edge from r²SCAN to HSE06. Counted from the valence-band top, the runs put the level (+3/+1) at 0.48 eV and the level (+1/−1) at 0.70 eV. In mid-gap the formation energy came out at 1.14 eV.", "This Mg has no valence electron left to give once the defect's charge is −1, so at +1 and +3 the further holes are on the host's atoms, some of which may have formed a new bond. Only the nearest neighbours are listed, so longer bonds may be left out.", "The remaining notes are on the crystal's structure and ground state.", "The crystal lies 21 meV per atom above another structure of this formula, a measured one (COD 4000813) in space group I4_1/amd.", "At its size, the gap in r²SCAN is typically 20 to 40% too narrow, by our tests, and can be under half the real one."]}, "run_times": {"this_property": ["Our DFT code, r²SCAN single point (10 atoms, 50 k-points): 3 s on 4 vCPUs (AMD EPYC 9R45).", "Our DFT code, HSE06 single point with band energies (10 atoms, 4×4×4 k-mesh, bands at 2 k-points): 26 s on 16 vCPUs (AMD EPYC).", "Our DFT code, r²SCAN single point with band energies (10 atoms, 108 k-points, bands at 4 k-points): 4 s on 4 vCPUs (AMD EPYC 9R45).", "Our DFT code, r²SCAN DFPT Γ-point phonons, permittivity and Born charges with their ground state (10 atoms, 100 k-points, 8×8×8 k-mesh for the density and further k-points of its own for the field's response): 2.5 min on 4 vCPUs (Intel Xeon 6975P-C).", "pydefect, finite-size charge corrections, 23 runs: 2 to 3 s each on 4 vCPUs, summing to 51 s.", "Its runs, timed or not, include those on the perfect crystal, and any on an element, but not those behind its hull of competing phases."]}}